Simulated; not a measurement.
{"formula": "FeNi3Rh", "space_group": "P1", "property": "Bader charges", "method": {"name": "r²SCAN, with Bader's analysis of the density", "program": "our DFT code", "known_error": "In our tests on over 100 crystals, our DFT code's and VASP's mean charges of an element differed by 0.01 e in the median, and by about 0.3 e at most, in perchlorates, where our DFT code's match a calculation with all the electrons."}, "notes": ["Sites are numbered by element in the order of the structure's list, and are given only where an element's atoms differ by 0.05 e or more.", "A Bader charge is not an oxidation state: in a salt it's usually smaller, and in an alloy it also counts how the atoms share the space.", "Our own script averages the atoms' charges, and gives any maximum of the density on a bond between two like atoms of a non-metal or metalloid to those atoms.", "Electrons between the atoms, as in an electride, count as an atom's unless the density has a maximum there.", "The remaining notes are on the crystal's structure and ground state.", "r²SCAN puts the magnetic metals Cr, Fe and Co too low in energy beside many of their compounds, so one that has been made can seem unstable, most of all where that element is among its competing phases.", "r²SCAN can give a metal moments that are too large, or that the real one lacks, and can choose the wrong order."], "caution": "The crystal's structure or ground state is in some doubt; see the notes after the results.", "structure": {"cell": {"a": 4.392, "b": 5.089, "c": 5.695, "alpha": 103.09, "beta": 96.94, "gamma": 106.98}, "sites": [["Fe", "1a", 0, 0, 0], ["Fe", "1a", 0.1921, 0.3973, 0.4123], ["Ni", "1a", 0.1979, 0.9086, 0.405], ["Ni", "1a", 0.3915, 0.2911, 0.8049], ["Ni", "1a", 0.3942, 0.8054, 0.8073], ["Ni", "1a", 0.5943, 0.1963, 0.1994], ["Ni", "1a", 0.7908, 0.0984, 0.6073], ["Ni", "1a", 0.9967, 0.489, 0.0063], ["Rh", "1a", 0.5935, 0.6995, 0.1989], ["Rh", "1a", 0.7968, 0.5966, 0.6085]], "relaxed_in": "r²SCAN", "starting_structure": "a calculated one from the Alexandria database"}, "values": {"mean_charges_e": {"Fe": 0.53, "Ni": -0.03, "Rh": -0.42}, "charges_of_unlike_sites_e": {"Ni1": -0.03, "Ni2": -0.03, "Ni3": -0.04, "Ni4": -0.07, "Ni5": -0.01, "Ni6": -0.03, "Rh1": -0.38, "Rh2": -0.47}, "mean_basin_volumes_Å3": {"Fe": 10.3, "Ni": 11.0, "Rh": 14.8}}, "ground_state": {"method": "r²SCAN", "program": "our DFT code", "energy_above_hull_meV_per_atom": 50, "magnetic_order": "ferromagnetic"}, "notes_on_the_results": {"notes": ["The remaining notes are on the crystal's structure and ground state.", "The ground state leaves out spin–orbit coupling, which is strong on Rh, and can change or remove the moments, and with them the order and any gap."]}, "run_times": {"this_property": ["Our DFT code, r²SCAN single point with Bader charges (10 atoms, 800 k-points, spin-polarised): 4.4 min on 16 vCPUs (AMD EPYC)."]}}